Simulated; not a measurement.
{"material": "amorphous Al₇₆Ti₂₄ oxide", "family": "optical oxide films and glasses", "design": {"base": "Al", "second": "Ti", "second_percent": 24, "third": null, "third_percent": 0, "fourth": null, "fourth_percent": 0}, "nominal_atomic_percent": {"Al": 29.01, "O": 61.83, "Ti": 9.16}, "method": "The learned potential PET-MAD-S 1.6 cooled 6 melts of about 99 atoms (starting temperature 3200 to 3300 K) at 70 to 74 K/ps, with its pressure corrected to DFT's, to 45% of their starting temperature, and then to 300 K in a few ps. r²SCAN+rVV10 then relaxed each glass's atoms and volume at 0 K. Springs kept the hot anions from pairing. So fast a quench leaves more disorder than a real glass has, and the composition may really crystallise or unmix. VASP then calculated the cells in r²SCAN+rVV10 at one k-point, without spin. A cell counts as relaxed if no force is over 0.15 eV/Å. A learned potential proposes how the ions follow a strain or a field, and directions in which it slides are pinned. That can leave one cell's modulus a fifth too high. The moduli are Voigt's averages, an upper bound. Neighbours are counted within 1.32 times the cation's usual distance to its three nearest anions, and their means are over the cations. The mean bond length averages each kind of bond's median. The formation energy is from the elements' crystals and molecules, whose runs had their own cutoff and k-meshes, with no correction. The electrons' responses are plain r²SCAN's. The spectrum is of independent electrons on a finer mesh, with the empty bands raised by HSE06's shift. Tauc's line is fitted where α is 30,000 to 200,000 per cm, and no gap is given where it ends well below the cells' lowest transitions. The index is at 633 nm, from ε∞ in a finite field, with that spectrum's dispersion.", "check_against_measurements": {"summary": "Against measurements on dense films and bulk glasses of oxides and oxynitrides, this method's mean error, and its root-mean-square error in a change, were: density 1% low and 5% (45 cases); Young's modulus 18% low and 21% (29 cases); index 1% high and 3% (34 cases); dielectric constant κ 3% low and 37% (76 cases); Tauc gap 13% low and 23% (31 cases, and 1 with no value). Over amorphous materials of all sorts, they were 1% high and 2% for 50 bond lengths, and 1% high and 13% for 53 coordination numbers. No formation energy or thermal conductivity was compared.", "properties": {"density": {"bar": "met", "least_change_taken_as_resolved": "12%"}, "Young's modulus": {"bar": "missed, with an error in a change of 21% (23% among films), against a bar of 11% and 64% for predicting no change", "least_change_taken_as_resolved": "26%"}, "refractive index": {"bar": "missed, with an error in a change of 4.1% among films, against a bar of 3.5% and 19% for predicting no change", "least_change_taken_as_resolved": "7%"}, "dielectric constant κ": {"bar": "missed, with an error in a change of 37% (45% among films), against a bar of 15% and 90% for predicting no change", "least_change_taken_as_resolved": "57%"}, "Tauc gap": {"bar": "missed, with an error in a change of 23%, against a bar of 9% and 39% for predicting no change", "least_change_taken_as_resolved": "26%"}, "mean bond length": {"bar": "missed, with an error in a change of 2.7% among films, against a bar of 2% and 22% for predicting no change", "least_change_taken_as_resolved": "4%"}, "mean coordination number": {"bar": "missed, with an error in a change of 13% (15% among films), against a bar of 10% and 69% for predicting no change", "least_change_taken_as_resolved": "17%"}}}, "density_g_per_cm3": {"mean": 3.393, "standard_error": 0.03, "cells": 6}, "youngs_modulus_gpa": {"mean": 147.106, "standard_error": 7.748, "cells": 6}, "refractive_index": {"mean": 1.876, "standard_error": 0.006, "cells": 4}, "static_dielectric_constant": {"mean": 12.722, "standard_error": 0.2, "cells": 4}, "tauc_gap_ev": {"mean": 4.358, "standard_error": 0.053, "cells": 4}, "mean_coordination": {"mean": 4.929, "standard_error": 0.039, "cells": 6}, "mean_bond_length_angstrom": {"mean": 1.85, "standard_error": 0.003, "cells": 6}, "formation_energy_ev_per_atom": {"mean": -3.234, "standard_error": 0.009, "cells": 6}, "reuss_lower_bound_on_youngs_modulus_gpa": 127.39, "neighbours": {"Al": {"O": {"number": 4.756, "median_distance_angstrom": 1.819}}, "O": {"Al": {"number": 2.235, "median_distance_angstrom": 1.819}, "Ti": {"number": 0.809, "median_distance_angstrom": 1.934}}, "Ti": {"O": {"number": 5.481, "median_distance_angstrom": 1.934}}}, "spectrum": {"note": "Near and below the gap it includes the defect states that so fast a quench leaves.", "photon_energy_ev": [3.4, 3.9, 4.4, 4.9, 5.4, 5.9, 6.4, 6.9, 7.4], "epsilon_2": [0.0, 0.0, 0.044, 0.35, 1.117, 1.996, 2.207, 2.309, 2.403]}, "notes_on_the_results": {"remarks": ["HSE06's highest filled and lowest empty levels at Γ, which may be a defect's, lie 4.52, 4.10, 4.22, 4.41 eV apart in the cells. It puts the six levels on each side of the gap 1.30 eV further apart, on average, than r²SCAN does.", "Tauc's line is fitted to the cells' mean r²SCAN spectrum of independent electrons, raised by that much, where α is 30,000 to 200,000 cm⁻¹. α first reaches 10,000 cm⁻¹ at 4.60 eV and 100,000 cm⁻¹ at 5.25 eV.", "The cells' own indices are 1.874, 1.858, 1.883, 1.888, and those cells' mean density is 3.431 g/cm³."]}, "run_times": ["melt and quench on the learned potential PET-MAD-S 1.6 (with VASP's single points, to correct its pressure), 6 runs (97 to 102 atoms): 4,474 to 6,767 s each on 4 vCPUs (AMD EPYC).", "r²SCAN+rVV10 relaxation in VASP, 6 runs (97 to 102 atoms): 310 to 1,076 s each on 16 vCPUs (AMD EPYC).", "r²SCAN response to a field in VASP, 4 runs (97 to 102 atoms): 713 to 1,248 s each on 16 vCPUs (AMD EPYC).", "r²SCAN+rVV10 force constants in VASP, 4 runs (97 to 102 atoms): 474 to 1,117 s each on 16 vCPUs (AMD EPYC, Intel Xeon).", "r²SCAN+rVV10 elastic constants in VASP, 6 runs (97 to 102 atoms): 678 to 1,417 s each on 16 vCPUs (AMD EPYC).", "HSE06 levels in VASP, 4 runs (97 to 102 atoms): 96 to 188 s each on 16 vCPUs (AMD EPYC, Intel Xeon).", "r²SCAN optical spectrum in VASP, 4 runs (97 to 102 atoms): 325 to 619 s each on 16 vCPUs (AMD EPYC)."]}